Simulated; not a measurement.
{"formula": "HfPdGe", "space_group": "P2_1/m", "property": "plasma frequency and Fermi velocity", "method": {"name": "r²SCAN", "program": "The DFT code and BoltzTraP2 26.3.1", "known_error": "In our tests on 28 metals, its plasma frequencies missed the measured ones by 13% in the median and were mostly too high, most of all in the magnets Fe and FeSn, at 1.7 and 2.6 times the measured."}, "notes": ["BoltzTraP2 interpolated the bands from 1368 irreducible k-points. The sums over the Fermi surface are at 300 K, without spin–orbit coupling. The plasma frequency is Drude's, unscreened. All electrons are taken to have one mean free path λ, which isn't calculated. Correlations that make electrons heavier are left out."], "structure": {"cell": {"a": 6.674, "b": 3.942, "c": 11.473, "beta": 90.07}, "sites": [["Hf", "2e", 0.0304, 0.25, 0.2078], ["Hf", "2e", 0.533, 0.25, 0.122], ["Hf", "2e", 0.6619, 0.25, 0.4209], ["Pd", "2e", 0.0029, 0.25, 0.5911], ["Pd", "2e", 0.142, 0.25, 0.9587], ["Pd", "2e", 0.6275, 0.25, 0.7058], ["Ge", "2e", 0.2511, 0.25, 0.4158], ["Ge", "2e", 0.2615, 0.25, 0.75], ["Ge", "2e", 0.7493, 0.25, 0.9156]], "relaxed_in": "r²SCAN", "starting_structure": "a calculated one from the Materials Project"}, "values": {"plasma_frequency_eV": 1.72, "rms_fermi_velocity_1e5_m_per_s": 2.97, "resistivity_times_mean_free_path_1e-16_ohm_m2": 52.7, "lowest_plasma_frequency_eV": 1.29, "highest_plasma_frequency_eV": 2.29, "resistivity_times_mean_free_path_along_best_axis_1e-16_ohm_m2": 32.6, "resistivity_times_mean_free_path_along_worst_axis_1e-16_ohm_m2": 80.7}, "ground_state": {"method": "r²SCAN", "program": "dft", "energy_above_hull_meV_per_atom": 0, "magnetic_order": "none"}, "notes_on_the_results": {"notes": ["The plasma frequency is 2.29 eV along b, 1.41 at 13° from the normal to the bc plane and 1.29 at 13° from c, with a root mean square of 1.72. On their own k-mesh, these sums have 0.21 states per eV and atom at the Fermi level.", "The resistivity times λ is 32.6 × 10⁻¹⁶ Ω m² along b, 72.3 at 9° from a and 80.7 at 9° from the normal to the ab plane, with a harmonic mean of 52.7."]}, "run_times": {"this_property": ["r²SCAN single point with band energies, 8 runs (18 atoms, 150 k-points): from 29 s (bands at 72 k-points) to 75 s (bands at 684 k-points) on 16 vCPUs (AMD EPYC), summing to 6.9 min.", "BoltzTraP2, band interpolation and Boltzmann transport, 4 runs (18 atoms, 6 bands): from 2 s (72 irreducible k-points) to 8 s (1,368 irreducible k-points) on 4 vCPUs (AMD EPYC), summing to 14 s.", "Together these used 1.8 vCPU-hours."]}}